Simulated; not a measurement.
{"formula": "C24H38N4NiO4P2S4", "space_group": "P-1", "property": "orbital make-up of the electronic states", "method": {"name": "r²SCAN+rVV10, with Löwdin's projections of the states", "program": "our DFT code", "known_error": "In our tests on 61 crystals, our DFT code and VASP agreed within 0.05 eV on a centre and 1 point on a share nine times in ten, but another choice of orbitals often changes a share by 10 to 60% of itself, and typically moves a centre by 0.1 eV, or by 0.3 for an early metal's d and 0.7 for a metal's p."}, "notes": ["Our DFT code projects the states on free atoms' orbitals, made orthogonal by Löwdin's method, and our own script averages over energy, so counts and shares are approximate.", "A shell's centre is the mean energy of the middle 80% of its filled states, over all its element's atoms, and its marks are the means around their 10% and 90% points. Its count includes its share of the bonds, so a formally empty shell has one too.", "Energies are from the valence-band top, and states are counted down to −12 eV. A shell may have gaps between its marks, so its centre is a mean and needn't be a level. Weight in a distant band can pull a mark far out, and the centre too.", "The shares of the highest filled and the lowest empty state are means over any states that are degenerate with them. Those within 0.3 eV can differ, since a flatter band nearby can outweigh that state.", "The rest of the states lies in shells that aren't named, such as most elements' outer s, or in no orbital, as between the atoms. Most metals' empty p shells aren't projected on, so their neighbours' counts and shares take in part of that weight.", "The remaining notes are on the crystal's structure and ground state.", "Without a U, the gap in r²SCAN+rVV10 of a compound with moments on an open d shell can be several times too narrow.", "r²SCAN+rVV10 can choose the wrong magnetic order, or give one to a crystal that really has none."], "caution": "Some of these results are doubtful; see the notes after them.", "structure": {"cell": {"a": 8.47, "b": 8.676, "c": 11.058, "alpha": 88.52, "beta": 81.5, "gamma": 89.47}, "sites": [["N", "2i", 0.1298, 0.1625, 0.8877], ["N", "2i", 0.4756, 0.4397, 0.5402], ["H", "2i", -0.0062, 0.7806, 0.5235], ["H", "2i", 0.0322, 0.6642, 0.0616], ["H", "2i", 0.0145, 0.6964, 0.3772], ["H", "2i", 0.1038, 0.53, 0.7898], ["H", "2i", 0.1468, 0.6427, 0.4805], ["H", "2i", 0.1585, 0.4763, 0.2395], ["H", "2i", 0.1971, 0.9797, 0.5654], ["H", "2i", 0.2752, 0.8226, 0.3182], ["H", "2i", 0.2878, 0.2973, 0.0846], ["H", "2i", 0.3053, 0.0049, 0.8274], ["H", "2i", 0.3079, 0.5949, 0.6211], ["H", "2i", 0.3329, 0.4798, 0.3098], ["H", "2i", 0.3589, 0.8511, 0.5233], ["H", "2i", 0.3352, 0.5611, 0.1609], ["H", "2i", 0.3546, 0.0336, 0.4477], ["H", "2i", 0.4507, 0.1803, 0.6689], ["H", "2i", 0.4251, 0.6209, 0.9148], ["H", "2i", 0.4333, 0.7142, 0.7694], ["H", "2i", 0.4558, 0.8224, 0.8999], ["Ni", "1a", 0, 0, 0], ["C", "2i", 0.0761, 0.307, 0.878], ["C", "2i", 0.0792, 0.7388, 0.4477], ["C", "2i", 0.1516, 0.414, 0.7946], ["C", "2i", 0.1922, 0.8658, 0.3956], ["C", "2i", 0.2644, 0.1218, 0.8152], ["C", "2i", 0.2812, 0.9378, 0.4888], ["C", "2i", 0.2871, 0.3696, 0.7149], ["C", "2i", 0.2883, 0.4668, 0.223], ["C", "2i", 0.3388, 0.3126, 0.169], ["C", "2i", 0.3455, 0.2198, 0.7277], ["C", "2i", 0.3581, 0.4784, 0.6214], ["C", "2i", 0.4828, 0.7129, 0.8551], ["P", "2i", 0.1469, 0.0737, 0.22], ["O", "2i", 0.0934, 0.9851, 0.3461], ["O", "2i", 0.2723, 0.1931, 0.2577], ["S", "2i", 0.0425, 0.8178, 0.8293], ["S", "2i", 0.2462, 0.9346, 0.0894]], "relaxed_in": "r²SCAN+rVV10", "starting_structure": "a measured one from the Crystallography Open Database"}, "values": {"filled_shells": {"N 2p": {"electrons_per_atom": 3.2, "centre_eV": -5.06, "lower_mark_eV": -8.7, "upper_mark_eV": -1.6}, "H 1s": {"electrons_per_atom": 0.7, "centre_eV": -5.79, "lower_mark_eV": -9.7, "upper_mark_eV": -3.5}, "Ni 3d": {"electrons_per_atom": 8.4, "centre_eV": -2.01, "lower_mark_eV": -4.1, "upper_mark_eV": -0.7}, "C 2p": {"electrons_per_atom": 2.8, "centre_eV": -5.65, "lower_mark_eV": -9.0, "upper_mark_eV": -2.9}, "P 3p": {"electrons_per_atom": 1.4, "centre_eV": -6.07, "lower_mark_eV": -10.2, "upper_mark_eV": -2.5}, "O 2p": {"electrons_per_atom": 4.6, "centre_eV": -5.26, "lower_mark_eV": -10.0, "upper_mark_eV": -2.5}, "S 3p": {"electrons_per_atom": 4.6, "centre_eV": -2.26, "lower_mark_eV": -5.6, "upper_mark_eV": -0.7}}, "shares_within_0.3_eV_of_the_valence_band_top_percent": {"S 3p": 73, "Ni 3d": 19, "O 2p": 2, "C 2p": 2, "P 3p": 1, "the rest": 2}, "shares_within_0.3_eV_of_the_conduction_band_bottom_percent": {"C 2p": 66, "N 2p": 29, "Ni 3d": 1, "S 3p": 1, "the rest": 2}, "shares_of_the_highest_filled_state_percent": {"S 3p": 73, "Ni 3d": 19, "O 2p": 2, "C 2p": 2, "P 3p": 1, "the rest": 2}, "shares_of_the_lowest_empty_state_percent": {"C 2p": 67, "N 2p": 29, "S 3p": 1, "the rest": 2}, "other_spins_edge_below_the_valence_band_top_eV": 0.6, "other_spins_edge_above_the_conduction_band_bottom_eV": 0.02, "top_and_bottom_have_opposite_spins": false}, "ground_state": {"method": "r²SCAN+rVV10", "program": "our DFT code", "energy_above_hull_meV_per_atom": 173, "magnetic_order": "ferromagnetic", "kind_of_order_is_decided_in_this_method": false}, "notes_on_the_results": {"notes": ["What a shell has below the lowest energy that is counted, as in the 2s bands of N, O and F, is left out, so its count can be short. That limit may run through a band here, so the marks and centres of P 3p and O 2p may depend on it.", "The remaining notes are on the crystal's structure and ground state.", "The magnetic order is undecided, since the lowest states are too close to rank with confidence. The spins lie 8.5 Å or more apart and hardly couple, so they would be paramagnetic at all but the lowest temperatures."]}, "run_times": {"this_property": ["Our DFT code, r²SCAN+rVV10 single point with density of states (77 atoms, 48 k-points, 245-point k-mesh for the density of states, spin-polarised): 7.9 min on 16 vCPUs (AMD EPYC)."]}}